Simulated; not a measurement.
{"formula": "Pd3PtS4", "space_group": "P4_2/m", "property": "surface energy and band edges", "of": {"face": "(1 0 0)", "termination": "half a plane of Pd, with Pd at 0.19 Å and 2 S at 1.25 Å beneath it as cut"}, "method": {"name": "r²SCAN on a slab, with HSE06 for the band edges that are marked so", "program": "dft", "known_error": "In our tests on ten faces, ionisation energies were on average 0.4 eV off in HSE06 and 0.8 in r²SCAN, and up to 1.1 and 1.7 too low (MgO), and seven faces' affinities 0.3 and 0.4 eV off on average, and up to 0.9 and 1.2; the surface energy is untested."}, "notes": ["The band edges given are the crystal's own.", "The surface stress is rough: in our test on one face of a metal, it went from 0.8 to 1.9 N/m with the mesh and the thickness.", "The cut leaves half of one plane on each side, and a face that ends in a whole plane can have very different values.", "The slab is bare and stoichiometric. A learned potential (PET-OMat) chose its cut and starting positions, from which r²SCAN relaxed it, with its middle held. A reconstruction may have been missed.", "The remaining notes are on the crystal's structure and ground state.", "The ground state's two gaps alone don't show whether spin–orbit coupling has inverted the bands.", "With spin–orbit coupling a gap in r²SCAN is usually too narrow, unless the bands are inverted, so it needn't be nearer the real one than the gap without."], "caution": "Some of these results are doubtful; see the notes after them.", "structure": {"cell": {"a": 6.455, "c": 6.647}, "sites": [["Pd", "2c", 0, 0.5, 0], ["Pd", "4j", 0.47, 0.2549, 0], ["Pt", "2e", 0, 0, 0.25], ["S", "8k", 0.1925, 0.3057, 0.2285]], "relaxed_in": "r²SCAN", "starting_structure": "a calculated one, made by putting other elements into a structure from the Materials Project or the Crystallography Open Database and relaxing it with the learned potential PET-OMat", "slab": {"atoms": 96, "thickness_A": 19.4, "surface_cell": {"a": 9.27, "b": 9.27, "gamma": 88.3}}}, "values": {"surface_energy_J_per_m2": 1.01, "ionisation_energy_eV": 5.41, "electron_affinity_eV": 5.23, "ionisation_energy_hse06_eV": 5.85, "electron_affinity_hse06_eV": 4.98, "work_function_eV": 5.11, "gap_at_face_eV": 0.0, "tensile_surface_stress_averaged_over_directions_N_per_m": 0.2, "outer_atoms_move_out_from_slab_middle_A": {"Pd": -0.81}}, "ground_state": {"method": "r²SCAN", "program": "dft", "energy_above_hull_meV_per_atom": 4, "magnetic_order": "none"}, "notes_on_the_results": {"notes": ["Relaxing forms new Pd–S bonds of 2.35 Å in place of severed ones.", "It moves Pd atoms by up to 1.6 Å, so the values are of a face that has rearranged, and may no longer end as it was cut.", "The face has states of its own at the Fermi level. Moments or a larger reconstruction could open a gap and lower the energy.", "In the slab's middle the Fermi level lies 0.1 eV above the crystal's gap. In a thick crystal, charge would pass between the face and the inside and bend the bands, so the ionisation energy and the affinity may be too high by about as much.", "HSE06 was run on a mesh that is coarse for a slab with no gap, so its band edges are less sure.", "The cut breaks 14.0 Pd–S (2.33 to 2.35 Å) bonds per nm², besides 4.7 Pd–S (3.33 Å) contacts, for the two new faces together.", "The values leave out spin–orbit coupling, which takes the crystal's gap from 0.18 to 0.07 eV, and can move both band edges. If it inverts the bands, the real face may have states that cross the gap.", "The remaining notes are on the crystal's structure and ground state.", "In r²SCAN, a gap as narrow as this crystal's is often half the real one, or less."]}, "run_times": {"this_property": ["The learned potential PET-OMat, first guess at the structure, which DFT may not use (16 atoms): 12 s on 4 vCPUs (AMD EPYC).", "The learned potential PET-OMat, screening and relaxations of candidate slabs, 4 runs: from 2.1 min (at most 128 atoms, 1 face) to 11 min (at most 128 atoms, 13 faces) on 16 vCPUs (AMD EPYC), summing to 18 min.", "r²SCAN relaxation in a fixed cell, 7 runs (cell with vacuum): from 42 s (64 atoms, 9 k-points, 7 steps) to 2.0 min (96 atoms, 16 k-points, 6 steps) on 16 vCPUs (AMD EPYC), summing to 8.2 min.", "r²SCAN single point, 15 runs: from 16 s (32 atoms, 90 k-points) to 3.5 min (96 atoms, 45 k-points, cell with vacuum) on 16 vCPUs (AMD EPYC), summing to 16 min.", "r²SCAN single point (16 atoms, 160 k-points): 24 s on 4 vCPUs (AMD EPYC).", "r²SCAN single point with band energies, 2 runs (cell with vacuum): 2.2 min (80 atoms, 20 k-points, bands at 17 k-points) and 2.9 min (96 atoms, 12 k-points, bands at 14 k-points) on 16 vCPUs (AMD EPYC).", "r²SCAN single point with band energies, 2 runs (16 atoms, bands at 1 k-point): 10 s (54 k-points) and 13 s (5×5×5 k-mesh) on 4 vCPUs (AMD EPYC).", "HSE06 single point with band energies (16 atoms, 54 k-points, bands at 4 k-points): 31 s on 16 vCPUs (AMD EPYC).", "HSE06 single point (16 atoms, 54 k-points): 54 s on 16 vCPUs (AMD EPYC).", "HSE06 single point with band energies (16 atoms, 54 k-points, bands at 3 k-points): 42 s on 16 vCPUs (AMD EPYC).", "HSE06 single point, 3 runs (cell with vacuum): from 2.0 min (48 atoms, 6 k-points) to 5.3 min (64 atoms, 9 k-points) on 16 vCPUs (AMD EPYC), summing to 10 min.", "Together these used 16 vCPU-hours.", "These runs were for 4 cuts of its faces together."]}}